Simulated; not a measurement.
{"material": "amorphous Ge₁₉In₁₁Se₇₀", "nominal_atomic_percent": {"Ge": 19.0, "In": 11.0, "Se": 70.0}, "how_its_cells_were_made": "A learned potential (a NEP) cooled 6 melts of about 100 atoms (starting temperature 1200 K) at 0.7 K/ps, under 0.3 GPa, and another, PET-MAD, annealed them. VASP, in r²SCAN+rVV10 without spin, then relaxed each glass's atoms and volume at 0 K. The melts were cooled under a load, which was chosen to bring six trial glasses near their measured densities. So fast a quench leaves more disorder than a real glass has, and the composition may really crystallise or unmix.", "cell": "Number 3 of 6. One cell's values scatter about the glass's.", "atoms_in_the_cell": {"Ge": 19, "In": 10, "Se": 69}, "structure": {"method": "A learned potential's quench, last relaxed in r²SCAN+rVV10 by our DFT code.", "cubic_cell_side_angstrom": 14.351, "positions_angstrom": {"Ge": [[2.09, 3.83, 3.41], [13.56, 5.63, 4.87], [7.69, 14.03, 6.67], [4.02, 14.18, 6.82], [5.43, 1.73, 8.63], [1.83, 7.41, 10.06], [7.63, 5.51, 5.68], [5.02, 2.93, 1.42], [11.07, 13.31, 5.61], [6.64, 9.44, 12.47], [10.78, 3.94, 11.04], [0.78, 6.94, 1.87], [11.9, 3.09, 14.3], [2.6, 9.04, 7.5], [1.78, 9.76, 4.03], [3.63, 11.09, 13.41], [10.2, 12.52, 8.9], [8.61, 5.62, 8.87], [7.85, 6.95, 2.98]], "In": [[5.66, 13.68, 14.28], [11.69, 1.64, 3.08], [9.5, 9.04, 10.7], [8.41, 1.73, 0.67], [0.2, 1.89, 5.97], [5.88, 2.23, 12.28], [13.51, 5.39, 8.62], [6.36, 10.1, 1.92], [0.04, 10.33, 0.47], [9.25, 8.35, 14.24]], "Se": [[10.32, 7.2, 9.13], [0.52, 7.9, 14.11], [11.83, 10.94, 14.26], [8.22, 11.96, 7.75], [5.01, 12.35, 12.03], [7.9, 7.81, 5.2], [7.69, 4.6, 3.5], [12.91, 14.09, 4.36], [11.42, 14.18, 7.79], [12.61, 6.78, 6.62], [11.1, 5.82, 12.5], [9.14, 0.09, 4.78], [5.78, 13.33, 5.46], [5.63, 5.23, 6.93], [10.06, 14.06, 1.63], [4.21, 2.2, 6.64], [10.96, 10.91, 5.37], [4.49, 13.95, 9.13], [9.37, 4.54, 6.91], [13.84, 7.37, 10.25], [9.99, 10.91, 3.27], [3.02, 2.6, 0.19], [11.94, 3.4, 9.12], [11.36, 9.05, 12.8], [1.07, 4.22, 11.47], [1.0, 4.6, 1.42], [7.33, 10.45, 10.46], [4.4, 8.85, 13.09], [7.74, 7.32, 12.37], [12.52, 3.39, 4.99], [9.96, 7.22, 1.99], [4.61, 9.43, 6.28], [3.75, 0.82, 13.13], [2.67, 6.72, 7.95], [7.68, 11.17, 3.85], [0.35, 11.21, 2.88], [13.37, 1.42, 0.89], [10.33, 13.0, 11.24], [6.61, 3.89, 14.25], [6.03, 7.57, 1.64], [0.64, 14.32, 7.67], [8.45, 4.05, 10.67], [11.48, 10.45, 8.84], [10.24, 3.48, 1.67], [11.95, 13.8, 0.22], [7.76, 1.49, 8.18], [6.22, 0.95, 2.14], [3.89, 10.84, 4.55], [7.9, 10.68, 14.16], [1.4, 11.69, 13.05], [2.7, 7.89, 2.91], [7.7, 0.39, 12.85], [11.01, 2.0, 12.43], [4.34, 11.77, 1.33], [12.65, 13.21, 10.95], [6.51, 6.72, 8.51], [13.24, 11.0, 10.37], [1.54, 5.3, 5.2], [12.93, 5.14, 13.79], [1.46, 2.53, 9.91], [13.12, 7.12, 3.09], [1.74, 1.57, 3.87], [2.78, 5.87, 11.66], [1.17, 3.75, 7.85], [5.15, 3.46, 10.18], [2.52, 9.71, 9.8], [2.02, 13.05, 6.25], [4.42, 4.35, 3.22], [0.72, 9.55, 6.14]]}}, "density": {"method": "The volume that VASP's r²SCAN+rVV10 gave after the learned potential's quench.", "known_error": "It was about 4% under the measured density in 32 chalcogenide glasses and films.", "g_per_cm3": 4.48}, "thermal_conductivity": {"method": "Calculated by the harmonic theory of Allen and Feldman, in r²SCAN+rVV10 without spin, by our plane-wave PAW DFT code. That relaxed the cell's atoms again at its volume, to 0.003 eV/Å, and found its force constants by perturbation theory, at 300 eV and Γ. They were interpolated to 4×4×4 wavevectors, with the long-ranged forces of the Born charges. A mode's diffusivity sums its couplings to the others by the heat flux, and we gave that sum's delta function a Gaussian's standard deviation of 0.4 meV, which is four spacings of the lower half of the modes. The modes have Bose–Einstein statistics, and the structure is frozen at every temperature. Anharmonicity, the long free paths of sound waves, any electrons' heat and a film's interfaces are left out.", "known_error": "It usually reads low, and it failed its check on changes. For about 35 chalcogenide glasses and films at room temperature, it gave a median of about 0.75 of the measured value, and 0.6 to 1.15 for eight in ten. Most bulk selenides read about 0.7, as did Ge₂Sb₂Te₅, the best-measured film, while one laboratory's films and two Te-rich glasses mostly read high. It followed the changes among bulk Ge–Ga–Se glasses, but among like tellurides it did worse than assuming none. Other temperatures are unchecked, and many such glasses soften or crystallise below 600 K.", "at_300_k_w_per_m_k": 0.134, "along_x_y_and_z_at_300_k_w_per_m_k": [0.129, 0.127, 0.146], "by_temperature_w_per_m_k": {"100 K": 0.121, "150 K": 0.128, "200 K": 0.131, "250 K": 0.133, "300 K": 0.134, "400 K": 0.135, "500 K": 0.136, "600 K": 0.136}}, "dielectric_response": {"method": "Perturbation theory in r²SCAN+rVV10 by our DFT code, on one shifted k-point, with the ions' part from the harmonic modes at Γ. One soft mode can dominate that part in a cell.", "known_error": "These weren't checked against measurements, and defect levels in a quenched cell's gap can inflate them. In 99 chalcogenide cells the electronic constant was a median 6% above that of a method in VASP, and the static one 9%. In this cell, the program warned that the k-points may be too few for this response.", "electronic_dielectric_constant": 6.79, "static_dielectric_constant": 10.8, "mean_born_charges_e": {"Ge": 2.41, "In": 2.77, "Se": -1.06}}, "run_times": ["r²SCAN+rVV10 relaxation, perturbation theory with a field and Allen–Feldman sums in our DFT code (98 atoms): 965 s on 16 vCPUs (AMD EPYC)."]}